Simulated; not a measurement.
{"material": "HfO2 with Sc on 6.25% of the cation sites and compensating vacancies on 1.56% of the O sites, as a (001) film at +3% biaxial strain", "series": ["Fluorite oxides with 2 Sc on cation sites and 1 anion vacancy, in a cell of 32 formula units, as a (001) film at +3% strain: the host changes", "HfO2 with 2 X on cation sites and 1 anion vacancy, in a cell of 32 formula units, as a (001) film at +3% strain: the element X changes", "HfO2 with 2 Sc on cation sites and 1 anion vacancy, in a cell of 32 formula units, as a (001) film: the strain changes"], "method": "Plane-wave PAW DFT in our DFT code, with static nuclei, in a neutral periodic cell of 32 formula units, Hf30Sc2O63. Structures were searched with the learned potential PET-MAD, which also proposed the steps, and relaxed on r²SCAN+rVV10's forces at the k-point (¼, ¼, ¼). Values in r²SCAN, PBEsol and LDA are each relaxed again in that functional, on its own lattice, and HSE06's are single points on the r²SCAN+rVV10 structures. Energies, gaps and charges are taken on four k-points that include Γ, after a search for lower electronic states, which also tries spin in the main method, and in the others if the gap is narrow. A gap is between the last filled and the first empty level there, a defect's included. The smooth cutoff is centred at 570 eV, or 510 eV in HSE06. The film is a bulk cell with no surfaces, whose plane is held at this strain from the same composition's stress-free polar phase (positive is tensile). It can stretch and shear out of that plane. The polar phase's long axis is a, its polar and spacer layers alternate along b, and its polar axis is c. Space groups are those of the pure oxides. The starting state was tested for a plateau by relaxing its atoms further, towards 0.001 eV/Å, and then its cell if they moved, and any fall of over 0.5 meV per formula unit was kept. The reversed states and any minimum on a route weren't tested so. The cations are in one fixed quasi-random arrangement. Coordinations are Hoppe's effective ones, with their weighted bond lengths. The dopants' and vacancies' sites aren't searched again in the reversed state, so it can differ in energy. Uniform reversal is a climbing elastic band on which the rows of anions along c are held in step, as is the ions' net shift along a and b. The atoms are otherwise free. A barrier is its top over the starting state. That top wasn't tested for a second unstable direction, so a lower way may lie beside it. The polarisation is half the charge that a reversal moves along c, by Berry phases. Those phases, and the images' and the reversed state's energies, are at (¼, ¼, ¼). The steepest slope is the field along c at which the band's own path would run downhill throughout. Nothing is relaxed in a field, so it only estimates the intrinsic coercive field. Real films switch by nuclei and moving walls, at lower fields. The free path holds no atoms, and its barrier depends on the cell's size. It was searched with PET-MAD, on which its way between the saddles rests. The other methods have only the saddle that is highest in the main one.", "known_errors": ["The checks against measurements give mean differences, for r²SCAN+rVV10 unless another method is named. Our marks were set beforehand. A value's is in brackets, and changes between compositions or stresses have to be within 50% of their size, with 80% going the right way.", "The polarisation by the tetragonal route, against spontaneous ones inferred from Y-doped HfO2 films: 12% off on 3 values (mark 20%). This met our marks.", "That polarisation, against √3 times the remanent one of (111) HfO2 films with Ce, Y or Zr: 2.1 times as large on 5 values (mark 20%); the changes are 46% off; 2 of 2 go the right way. This missed our marks. A remanent value counts only the part of a film that is polar and switches.", "The steepest slope of a uniform reversal's energy against its polarisation, on the route where it's least, against the coercive fields along c of (111) HfO2 films with Ce, Y or Zr: 7.7 times as large on 5 values (mark 50%). This missed our marks. Films switch by nuclei and moving walls.", "Barriers have no measured values. Other dopants weren't checked, nor the effects of vacancies or strain.", "VASP's r²SCAN+rVV10 differs by 4% on 22 barriers (of 74 meV per formula unit on average).", "In undoped crystals, on 24 barriers (of 106 meV per formula unit on average), the differences from the RPA are 5% for r²SCAN+rVV10, 7% for r²SCAN, 5% for PBEsol, 9% for LDA and 12% for HSE06.", "The free path is searched twice, the second time harder, and the lower sound one is kept. ", "Our DFT code warns that the Berry phases' mesh is coarse, but 2×2×4 k-points changed 15 polarisations by 0.3% at most.", "Another quasi-random arrangement of the dopants changed 48 uniform barriers by 11% on average, and 37 meV per formula unit at most."], "doubts": ["Some of these results are doubtful; see the notes after them."], "starting_state": {"r²SCAN+rVV10": {"a_b_c_A": [5.381, 5.169, 4.975], "angles_deg": [89.9, 89.9, 90.0], "volume_per_cation_site_A3": 34.6, "by_element": {"Sc": {"coordination": 5.8, "bond_A": 2.145, "bader_charge_e": 2.12}, "Hf": {"coordination": 6.4, "bond_A": 2.141, "bader_charge_e": 2.73}, "O": {"coordination": 3.3, "bond_A": 2.142, "bader_charge_e": -1.37}}, "mean_anion_shifts_from_fluorite_A": {"tetragonal_along_a": 0.384, "polar_along_c": 0.236, "antipolar_along_c": 0.258}, "mean_stress_in_the_plane_GPa": 11.7}, "gap_eV": {"r²SCAN+rVV10": 3.93, "HSE06": 5.1}}, "uniform_reversal": {"by the tetragonal structure": {"motion": "The threefold oxygens go back through their fluorite sites, and the same layers end polar.", "barrier_meV_per_formula_unit": null, "polarisation_uC_per_cm2": {"r²SCAN+rVV10": 38.8, "r²SCAN": 35.2, "PBEsol": 39.4, "LDA": 43.9}, "reversed_state's_energy_meV_per_formula_unit": {"r²SCAN+rVV10": 6.6, "r²SCAN": 7.3, "PBEsol": 6.4, "LDA": 5.9}, "no_field": "The r²SCAN+rVV10 band left this route.", "r²SCAN+rVV10": {"tetragonal_minimum": "none, so the band may pass by other structures", "note": "A structure on the way lies below both polar states, so they're only metastable against it.", "anions'_mean_travel_against_the_cations_A": 0.471, "effective_charge_of_an_anion_over_that_travel_e": -1.81, "images": {"charge_switched_uC_per_cm2": [0.0, 5.3, 11.4, 18.0, 24.7, 31.0, 38.1, 40.0, 41.5, 41.8, 42.2, 43.0, 43.2, 42.7, 41.8, 41.0, 40.4, 40.1, 40.2, 41.3, 44.3, 49.3, 55.6, 62.6, 68.7, 73.3, 77.7], "energy_meV_per_formula_unit": [0.0, 5.0, 9.1, 4.1, -12.4, -40.1, -82.9, -96.6, -99.1, -83.3, -52.4, 6.4, 37.5, 16.8, -24.4, -56.1, -73.3, -80.6, -83.3, -76.8, -56.8, -27.8, -3.0, 9.9, 13.7, 11.1, 6.6], "largest_force_left_eV_per_A": 0.06}}, "top": {"r²SCAN+rVV10": {"a_b_c_A": [5.381, 5.169, 5.053], "angles_deg": [90.2, 97.3, 90.0], "volume_per_cation_site_A3": 34.85, "by_element": {"Sc": {"coordination": 5.5, "bond_A": 2.11, "bader_charge_e": 2.12}, "Hf": {"coordination": 5.8, "bond_A": 2.103, "bader_charge_e": 2.72}, "O": {"coordination": 3.0, "bond_A": 2.106, "bader_charge_e": -1.36}}, "mean_anion_shifts_from_fluorite_A": {"tetragonal_along_a": 0.372, "polar_along_c": -0.026, "antipolar_along_c": -0.006}, "mean_stress_in_the_plane_GPa": 5.4}, "gap_eV": {"r²SCAN+rVV10": 4.65, "HSE06": 5.84}}}, "with the layers changing roles": {"motion": "The spacer layers turn polar as the polar ones turn into spacers. Halfway is the Pbcn structure, or the tetragonal one where the antipolar shift vanishes.", "no_band_to_a_reversed_state": "In r²SCAN+rVV10 the reversed state relaxed to a structure nearer to the monoclinic phase. It ended 0.08 Å rms from the pure monoclinic phase, with 0 atoms over 0.7 Å from its sites, and 7% of the way to the polar phase."}, "across the cation planes": {"motion": "The threefold oxygens go on through a plane of cations, by the Pbcm structure. That moves charge the opposite way to the other two routes.", "barrier_meV_per_formula_unit": {"r²SCAN+rVV10": 171.4, "r²SCAN": 193.1, "PBEsol": 169.7, "LDA": 154.5, "HSE06": 208.2}, "polarisation_uC_per_cm2": {"r²SCAN+rVV10": 72.3, "r²SCAN": 75.6, "PBEsol": 71.9, "LDA": 69.4}, "steepest_slope_as_a_field_there_and_back_MV_per_cm": {"r²SCAN+rVV10": [17.1, 16.9], "r²SCAN": [18.3, 18.1], "PBEsol": [17.2, 17.0], "LDA": [16.8, 16.5]}, "reversed_state's_energy_meV_per_formula_unit": {"r²SCAN+rVV10": 2.4, "r²SCAN": 2.6, "PBEsol": 2.4, "LDA": 2.2}, "r²SCAN+rVV10": {"anions'_mean_travel_against_the_cations_A": 0.753, "effective_charge_of_an_anion_over_that_travel_e": -2.11, "images": {"charge_switched_uC_per_cm2": [0.0, 8.1, 18.6, 33.0, 51.5, 72.5, 93.0, 111.2, 125.8, 136.4, 144.5], "energy_meV_per_formula_unit": [0.0, 9.4, 41.3, 93.8, 147.2, 171.4, 148.5, 95.9, 43.1, 11.5, 2.4], "largest_force_left_eV_per_A": 0.03}}, "top": {"r²SCAN+rVV10": {"a_b_c_A": [5.381, 5.169, 4.8], "volume_per_cation_site_A3": 33.38, "by_element": {"Sc": {"coordination": 5.5, "bond_A": 2.124, "bader_charge_e": 2.11}, "Hf": {"coordination": 6.5, "bond_A": 2.154, "bader_charge_e": 2.72}, "O": {"coordination": 3.2, "bond_A": 2.144, "bader_charge_e": -1.36}}, "mean_anion_shifts_from_fluorite_A": {"tetragonal_along_a": 0.355, "polar_along_c": 0.593, "antipolar_along_c": 0.592}, "mean_stress_in_the_plane_GPa": 13.5}, "gap_eV": {"r²SCAN+rVV10": 3.43, "HSE06": 4.6}}}}, "lowest_free_path_found": {"search": "PET-MAD relaxed 8 paths, towards 2 reversed states. The one that was kept, by its r²SCAN+rVV10 top, began as the route by the tetragonal structure, taken as a moving front. It has 2 high summits in PET-MAD, of which r²SCAN+rVV10 refined 1.", "barrier_meV_per_formula_unit": {"r²SCAN+rVV10": 12.1, "r²SCAN": 8.4, "PBEsol": 10.4, "LDA": 16.6, "HSE06": 6.9}, "note": "Its rows of oxygen are in step at its top, as at a saddle of uniform reversal, though a single atom can lead the motion there. That top is lower than the bands above found.", "PET-MAD": {"deepest_well_on_the_way_under_both_polar_states_meV_per_formula_unit": 120}, "r²SCAN+rVV10": {"barrier_eV_per_cell": 0.39, "rows_of_oxygen_at_the_top": {"under a fifth of the way": 0, "on their way": 0, "over four fifths of the way": 8}}, "top": {"r²SCAN+rVV10": {"a_b_c_A": [5.381, 5.169, 5.001], "angles_deg": [89.8, 92.2, 90.0], "volume_per_cation_site_A3": 34.75, "by_element": {"Sc": {"coordination": 6.0, "bond_A": 2.146, "bader_charge_e": 2.13}, "Hf": {"coordination": 6.3, "bond_A": 2.129, "bader_charge_e": 2.73}, "O": {"coordination": 3.2, "bond_A": 2.132, "bader_charge_e": -1.37}}, "mean_anion_shifts_from_fluorite_A": {"tetragonal_along_a": 0.393, "polar_along_c": -0.194, "antipolar_along_c": -0.253}, "mean_stress_in_the_plane_GPa": 9.6}, "gap_eV": {"r²SCAN+rVV10": 4.0, "HSE06": 5.18}}}, "changes": {"from": "HfO2 with Sc on 6.25% of the cation sites and compensating vacancies on 1.56% of the O sites, as a (001) film at 0% biaxial strain", "the barrier to uniform reversal across the cation planes, in meV per formula unit": {"r²SCAN+rVV10": 3.0, "r²SCAN": 13.6, "PBEsol": 1.9, "LDA": -10.3, "HSE06": 13.3, "methods_agree_on_the_sign": "no"}, "the barrier on the lowest free path found, in meV per formula unit": {"r²SCAN+rVV10": -21.1, "r²SCAN": -24.2, "PBEsol": -19.8, "LDA": -16.1, "HSE06": -27.5, "methods_agree_on_the_sign": "yes", "note": "The other case's record lists a doubt on this. The two paths lead to different reversed states, by different routes, which the methods can rank differently. The two paths differ in kind, as only one has its rows in step at its top."}, "the polarisation that reverses by the tetragonal structure, in μC/cm²": {"r²SCAN+rVV10": -11.5, "r²SCAN": -13.5, "PBEsol": -11.4, "LDA": -9.1, "methods_agree_on_the_sign": "yes"}, "the polarisation that reverses across the cation planes, in μC/cm²": {"r²SCAN+rVV10": 4.8, "r²SCAN": 7.0, "PBEsol": 4.7, "LDA": 2.4, "methods_agree_on_the_sign": "yes"}}, "r²SCAN+rVV10_structure_at_the_top_across_the_cation_planes": {"cell_A": [[10.762, 0.0, 0.0], [0.0, 10.339, 0.0], [0.003, -0.003, 9.6]], "fractional_positions": {"Sc": "0.0126 0.0089 0.9731; 0.2264 0.5414 0.2235", "Hf": "0.0171 0.0041 0.4732; 0.9873 0.2440 0.2240; 0.9816 0.2364 0.7248; 0.0171 0.5093 0.9713; 0.0180 0.5090 0.4770; 0.9828 0.7467 0.2241; 0.9827 0.7362 0.7249; 0.2348 0.0169 0.2259; 0.2271 0.9990 0.7281; 0.2612 0.2353 0.9611; 0.2632 0.2364 0.4916; 0.2322 0.5008 0.7250; 0.2655 0.7439 0.9672; 0.2668 0.7410 0.4816; 0.5164 0.0079 0.9801; 0.5174 0.0069 0.4695; 0.4931 0.2423 0.2251; 0.4910 0.2268 0.7239; 0.5130 0.5125 0.9859; 0.5133 0.5121 0.4640; 0.4815 0.7471 0.2239; 0.4866 0.7359 0.7259; 0.7395 0.0123 0.2236; 0.7348 0.0057 0.7253; 0.7686 0.2402 0.9740; 0.7697 0.2426 0.4755; 0.7372 0.5131 0.2247; 0.7284 0.5045 0.7251; 0.7680 0.7413 0.9739; 0.7653 0.7388 0.4768", "O": "0.1326 0.1568 0.1001; 0.1310 0.1567 0.3520; 0.1212 0.1427 0.6018; 0.1215 0.1465 0.8461; 0.0730 0.4213 0.2257; 0.1932 0.4204 0.4962; 0.0513 0.4227 0.7254; 0.1929 0.4204 0.9530; 0.1231 0.6570 0.0966; 0.1235 0.6564 0.3524; 0.1247 0.6462 0.6009; 0.1244 0.6468 0.8478; 0.0584 0.9287 0.2413; 0.1981 0.9260 0.4853; 0.0535 0.9183 0.7142; 0.1950 0.9263 0.9586; 0.3743 0.1092 0.1017; 0.3732 0.1112 0.3486; 0.3790 0.0991 0.5995; 0.3790 0.1020 0.8512; 0.4282 0.3350 0.4290; 0.3110 0.3172 0.7220; 0.4254 0.3365 0.0267; 0.3748 0.6137 0.1001; 0.3747 0.6132 0.3493; 0.3768 0.5986 0.5995; 0.3765 0.5981 0.8505; 0.3070 0.8361 0.2230; 0.4445 0.8278 0.4742; 0.3068 0.8194 0.7266; 0.4449 0.8279 0.9762; 0.6275 0.1522 0.1005; 0.6294 0.1516 0.3489; 0.6254 0.1455 0.5971; 0.6237 0.1461 0.8520; 0.5577 0.4318 0.2266; 0.6892 0.4223 0.4774; 0.5531 0.4120 0.7253; 0.6884 0.4210 0.9730; 0.6253 0.6515 0.1001; 0.6256 0.6518 0.3497; 0.6238 0.6444 0.5998; 0.6237 0.6448 0.8505; 0.5555 0.9323 0.2252; 0.6943 0.9232 0.4749; 0.5571 0.9209 0.7250; 0.6941 0.9252 0.9753; 0.8747 0.1074 0.1009; 0.8782 0.1040 0.3499; 0.8746 0.0993 0.5988; 0.8706 0.1038 0.8490; 0.8103 0.3320 0.2289; 0.9450 0.3272 0.4736; 0.8044 0.3237 0.7211; 0.9430 0.3285 0.9775; 0.8756 0.6014 0.0996; 0.8761 0.6036 0.3496; 0.8739 0.5994 0.5999; 0.8733 0.5988 0.8498; 0.8058 0.8285 0.2227; 0.9414 0.8246 0.4734; 0.8049 0.8232 0.7262; 0.9434 0.8248 0.9784"}}, "notes_on_the_results": {"doubts": ["In r²SCAN+rVV10 the band by the tetragonal structure falls into another phase, and has its top between two forms of that, so its top (37.8 meV per formula unit) isn't counted as this route's barrier, and nor are the other methods'.", "In PET-MAD the free path passes through a structure 120 meV per formula unit below both polar states. The barrier that is given counts from the start, and the climb out of that structure is larger.", "On the free path HSE06 has only a point at the r²SCAN+rVV10 top, and is much lower there. Its own top may lie elsewhere on that path and be higher."]}, "run_times": ["tighter r²SCAN+rVV10 relaxations of the phases in our DFT code, 5 runs (95 atoms): 61 to 164 s each on 8 vCPUs (AMD EPYC 9755, Intel Xeon).", "one route's r²SCAN+rVV10 relaxations and elastic bands in our DFT code, with starts and steps from PET-MAD, 3 runs (95 atoms): 323 to 4,164 s each on 8 vCPUs (AMD EPYC 9755).", "a search for paths with PET-MAD, and its r²SCAN+rVV10 saddles in our DFT code, 2 runs (95 atoms): 854 to 1,637 s each on 16 vCPUs (AMD EPYC 9755, Intel Xeon 6975P-C).", "r²SCAN+rVV10 single points in our DFT code, with a search for lower electronic states and Bader charges (95 atoms): 2,351 s on 8 vCPUs (AMD EPYC 9755).", "the phases, bands and saddle relaxed again in r²SCAN, in our DFT code, with steps from PET-MAD (95 atoms): 2,661 s on 8 vCPUs (AMD EPYC 9755).", "tighter r²SCAN relaxations of the phases in our DFT code (95 atoms): 329 s on 8 vCPUs (Intel Xeon 6975P-C).", "r²SCAN single points in our DFT code, with a search for lower electronic states (95 atoms): 783 s on 8 vCPUs (AMD EPYC 9755).", "the phases, bands and saddle relaxed again in PBEsol, in our DFT code, with steps from PET-MAD (95 atoms): 2,049 s on 8 vCPUs (AMD EPYC 9755).", "tighter PBEsol relaxations of the phases in our DFT code (95 atoms): 199 s on 8 vCPUs (AMD EPYC 9755).", "PBEsol single points in our DFT code, with a search for lower electronic states (95 atoms): 241 s on 8 vCPUs (AMD EPYC 9755).", "the phases, bands and saddle relaxed again in LDA, in our DFT code, with steps from PET-MAD (95 atoms): 2,145 s on 8 vCPUs (AMD EPYC 9755).", "tighter LDA relaxations of the phases in our DFT code (95 atoms): 179 s on 8 vCPUs (AMD EPYC 9755).", "LDA single points in our DFT code, with a search for lower electronic states (95 atoms): 192 s on 8 vCPUs (AMD EPYC 9755).", "HSE06 single points in our DFT code, with a search for lower electronic states (95 atoms): 64 s on one H100.", "r²SCAN+rVV10 single points in our DFT code, with a search for lower electronic states and Berry phases (95 atoms): 2,904 s on 8 vCPUs (AMD EPYC 9755).", "r²SCAN single points in our DFT code, with a search for lower electronic states and Berry phases (95 atoms): 2,763 s on 8 vCPUs (AMD EPYC 9755).", "PBEsol single points in our DFT code, with a search for lower electronic states and Berry phases (95 atoms): 1,044 s on 8 vCPUs (Intel Xeon 6975P-C).", "LDA single points in our DFT code, with a search for lower electronic states and Berry phases (95 atoms): 623 s on 8 vCPUs (AMD EPYC 9755)."]}